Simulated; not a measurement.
{"formula": "NiRuSbO6", "space_group": "P-31c", "property": "Mössbauer parameters", "of": {"nucleus": "99Ru"}, "method": {"name": "r²SCAN", "program": "dft", "known_error": "In our tests its isomer shifts missed 11 measured ones by 0.06 mm/s on average, of a range of 1.9."}, "notes": ["The parameters are for atoms at rest. Velocities are for the γ ray of 89.4 keV. They are calculated without the U, on the structure and in the magnetic order that r²SCAN+U gave. The coupling is eQVzz, for the excited level's tabulated quadrupole moment Q of +231 mb (Stone, IAEA, INDC(NDS)-0833, 2021).", "The hyperfine field rests on the calculated magnetic order, leaves out its orbital and dipolar parts, which can be as large, and isn't given as a value. In our tests on two oxides, with parallel spins, it was 0.9 and 2.9 times the measured one.", "The isomer shift is against Ru metal, from the density at the nucleus by a straight line that is fitted to the measured shifts of 11 sites. Four of those are complex ions, which we calculated in salts of our own choice. We haven't compared this nucleus's calculated couplings with measured ones.", "Spin–orbit coupling is left out, which can move the gradients at and beside Sb. In our tests it moved some heavy elements' by next to nothing, and Bi's in Bi₂Se₃ by over half.", "The gradients are those of the magnetic state, whose order, uneven filling of the orbitals or slight distortion can give a site a gradient or an asymmetry that the structure's symmetry forbids.", "The gradient at Ru depends on how its open d shell is filled, which spin–orbit coupling, left out here, can change. In our tests on four salts of Fe with nearly degenerate d orbitals, the splittings were mostly 1.6 to 3 times too large.", "The remaining notes are on the crystal's structure and ground state.", "The magnetic orders were compared without spin–orbit coupling, which is strong on Ru, and can change which is lowest.", "r²SCAN+U can choose the wrong magnetic order, or give one to a crystal that really has none."], "caution": "The crystal's structure or ground state is in some doubt; see the notes after the results.", "structure": {"cell": {"a": 5.118, "c": 8.76}, "sites": [["Ni", "2b", 0, 0, 0], ["Ru", "2c", "1/3", "2/3", 0.25], ["Sb", "2d", "2/3", "1/3", 0.25], ["O", "12i", 0.0057, 0.3515, 0.1302]], "relaxed_in": "r²SCAN+U (U = 2.4 eV on Ni)", "starting_structure": "a calculated one from the Alexandria database"}, "values": {"sites": {"Ru": {"isomer_shift_mm_per_s": 0.04, "quadrupole_coupling_mm_per_s": 0.16, "Vzz_1e21_V_per_m2": 2.11, "asymmetry": 0.21, "Vzz_axis": "at 53° to its shortest bond (to O)", "contact_hyperfine_field_T": null}}}, "ground_state": {"method": "r²SCAN+U", "program": "dft", "energy_above_hull_meV_per_atom": 93, "magnetic_order": "antiferromagnetic"}, "notes_on_the_results": {"notes": ["At Ru the calculation gives a contact hyperfine field of size 43.7 T.", "By Löwdin's projections, Ru's d orbitals hold 5.97 electrons, and dxy + dx²−y² − (dxz + dyz)/2 − dz² is −0.02, with z along the axis of Vzz. These counts move charge from anions to cations, so they compare only between sites with like neighbours, and to about 0.03 electron. A positive imbalance makes Vzz more positive, but uneven p orbitals, which aren't counted, often outweigh it.", "The remaining notes are on the crystal's structure and ground state.", "The crystal has moments on Ru, which has no U, and in our tests on such compounds the gap in r²SCAN+U was typically a third of HSE06's."]}, "run_times": {"this_property": ["r²SCAN single point, 2 runs (36 atoms, spin-polarised): 12 s (24 k-points) and 22 s (90 k-points) on 16 vCPUs (AMD EPYC).", "r²SCAN single point with electric field gradients (36 atoms, 90 k-points, spin-polarised): 41 s on 16 vCPUs (AMD EPYC).", "r²SCAN single point (36 atoms, 90 k-points, spin-polarised): 48 s on 16 vCPUs (AMD EPYC).", "Together these used 33 vCPU-minutes."]}}